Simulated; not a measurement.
{"material": "amorphous SiO₂/largely crystalline HfO₂ with an oxide layer of 75% Al and 25% Ba", "family": "dipole layers between amorphous silica and largely crystalline hafnia", "design": {"dopant": "Ba", "codopant": "Al", "share": 75}, "added_cations_1e14_per_cm2": {"Al": 5.44, "Ba": 1.81}, "method": "Learned potentials made this structure. NEP89 quenched the two films, and PET-MAD relaxed them, and then, with every mass set to 25 u, melted the middle of the stack at 5000 K, held it at 3200 K for 4.5 ps, cooled it to 1400 K in 9 ps and then to 100 K, and relaxed it. r²SCAN at 500 eV (PAW, Γ point, dipole correction) then relaxed it for up to 12 steps, towards 0.12 eV/Å. Atoms tagged 0 stayed where the potentials put them, and those tagged 2 moved as one body. The undoped stacks' and crystalline oxides' values were calculated beforehand in the DFT code, with the same PAW files. A threshold shift is the vacuum step of a blank, which is the same stack with a layer of HfO₂, less this stack's.", "check_against_measurements": "This method missed its check: for six elements, differences between mean shifts were 0.32 V off, where 0.25 was allowed and predicting no change gives 0.44. That supports a large change's direction, and not its size. The other quantities are unchecked. Measured with Al alone, in other stacks: +40 mV for each 10¹⁴/cm² (Suarez-Segovia et al., IEEE Electron Device Letters), and +0.12 V for 0.56 nm of its oxide (Zheng et al., IEEE Transactions on Electron Devices, 2022). No measured shift was compared for Ba.", "limits": "There is no silicon channel, gate metal or fixed charge, and the layer was put at the interface by hand. The potentials have no explicit long-range electrostatics. PET-MAD's energies favour large dipoles more than r²SCAN's do, so it probably exaggerates differences between layers. The slab's free faces can set its gap. The melt's height is fixed by an assumed volume for each oxide, which the added thickness mostly repeats.", "note": "This is one small glass. Its step scatters from glass to glass by 0.6 to 1.2 V, depending on the layer, so only the mean of many is a prediction. A state's shares are as the DFT code divides it among the atoms, and another division would give other shares.", "zero_of_the_shifts": "The blank only adds HfO₂ to HfO₂, which should shift nothing, yet its vacuum step lies 0.26 ± 0.05 V from that of the stack with no layer, for an unknown cause. So the zero of these shifts is unsure by about that much, and those from the blank were mostly more negative than the measured ones.", "threshold_shift_of_all_cells_V": {"mean": -0.43, "standard_error": 0.08, "cells": 127, "mean_from_the_stack_with_no_layer": -0.165}, "r2SCAN": {"vacuum_step_hafnia_less_silica_eV": -1.114, "slab_gap_eV": 3.838, "highest_filled_state_shares": {"O": 0.95, "Si": 0.0, "Hf": 0.02, "Ba": 0.01, "Al": 0.02}, "lowest_empty_state_shares": {"O": 0.39, "Si": 0.0, "Hf": 0.61, "Ba": 0.0, "Al": 0.0}, "threshold_shift_V": 0.138, "largest_force_left_eV_per_angstrom": 0.631, "dopants": {"Al": {"effective_coordination_number": 3.97, "oxygen_bond_angstrom": 1.778, "share_of_its_oxygens_on_Si": 0.1, "share_of_its_oxygens_on_Hf": 0.8}, "Ba": {"effective_coordination_number": 5.54, "oxygen_bond_angstrom": 2.753, "share_of_its_oxygens_on_Si": 0.17, "share_of_its_oxygens_on_Hf": 0.67}}, "Si_O_Si_bridges": 47, "oxygens_on_one_Si": 3, "O_O_bonds": 0}, "structure_from_the_learned_potentials": {"cell_angstrom": [10.5, 10.5, 29.0], "elements": "O O O O O O Si O Si Si Si O O O O O Si Si Si O O O O O O Si Si Si O O O Si O O O O Si O O O O Si O O O O Si Si O O Si Si O O Si O O O O O Si Si Si Si O O O Si O O O Si O O Hf O O Hf O Hf O O O Hf O Hf O O O O Hf O Hf Hf Hf Hf O O O O O O Hf O O O Hf O Hf O O O O Hf O O Hf Hf O O O Hf O O Hf O Hf O O O Hf Hf O O O Hf Hf O O O O Hf O O Ba Al O O Al Al Ba O Al O Al O O O Al O O O O", "tags": "1011100110110100010100100110001000010111100100001000111100111110010101012111221222212211122121112112112221111211222212122112211221112212211122211111111111111111111", "positions_angstrom": [[7.762, 2.633, 9.847], [5.072, 6.774, 6.544], [5.808, 5.807, 9.79], [10.049, 5.38, 16.397], [1.075, 8.155, 12.072], [7.881, 7.636, 6.207], [1.552, 8.604, 6.55], [5.814, 8.43, 10.725], [4.257, 5.355, 9.853], [4.148, 9.952, 6.382], [8.326, 0.156, 11.75], [3.696, 6.312, 11.08], [2.979, 3.093, 6.451], [3.642, 1.978, 12.439], [3.766, 5.393, 8.274], [9.77, 1.144, 8.639], [4.413, 2.364, 6.683], [5.87, 8.887, 12.298], [8.202, 1.289, 9.043], [4.067, 3.828, 10.414], [1.189, 4.68, 8.033], [5.832, 3.13, 6.375], [1.954, 0.031, 12.24], [2.469, 7.542, 7.414], [9.342, 5.638, 5.486], [0.861, 6.603, 11.66], [3.496, 0.446, 11.924], [9.357, 4.074, 5.933], [6.7, 7.83, 8.399], [0.802, 9.751, 7.413], [1.078, 6.504, 10.04], [0.252, 5.694, 8.894], [4.373, 0.968, 5.835], [9.897, 6.681, 7.894], [2.63, 5.498, 5.951], [7.967, 6.855, 10.545], [3.447, 0.871, 8.836], [8.023, 4.386, 11.798], [0.702, 9.833, 9.987], [5.992, 2.767, 11.872], [9.869, 6.15, 12.094], [7.42, 2.819, 6.655], [1.883, 1.278, 8.653], [4.214, 4.492, 12.922], [0.444, 3.66, 5.845], [4.423, 2.023, 8.271], [1.805, 4.212, 6.576], [0.62, 0.262, 8.652], [7.179, 9.85, 12.5], [3.784, 10.035, 7.975], [9.432, 7.019, 6.354], [6.34, 7.835, 6.821], [8.352, 1.739, 12.217], [9.64, 4.9, 9.792], [6.541, 7.254, 9.888], [1.788, 5.638, 12.56], [8.34, 2.939, 5.247], [7.462, 1.465, 7.588], [5.989, 7.53, 13.115], [3.785, 0.494, 10.349], [4.463, 3.27, 11.903], [8.809, 5.566, 11.02], [3.409, 5.893, 12.676], [3.541, 6.37, 6.999], [8.438, 3.956, 7.331], [7.978, 0.096, 10.135], [2.795, 9.296, 5.677], [7.518, 2.904, 11.421], [5.598, 9.187, 6.257], [9.798, 10.103, 12.154], [0.24, 7.899, 5.81], [0.749, 9.661, 11.584], [7.781, 3.08, 21.735], [5.701, 1.451, 16.084], [7.267, 6.673, 19.706], [0.929, 1.368, 16.594], [7.78, 10.082, 21.736], [3.942, 1.327, 22.232], [9.862, 8.115, 16.672], [1.276, 6.576, 23.328], [7.824, 1.329, 23.693], [10.308, 6.578, 21.934], [10.308, 3.078, 21.936], [7.751, 3.096, 19.633], [2.571, 4.826, 23.704], [1.277, 3.076, 23.328], [0.814, 9.647, 18.514], [3.627, 6.854, 13.935], [4.075, 8.052, 16.537], [7.824, 4.828, 23.691], [6.531, 3.075, 23.322], [3.243, 0.624, 15.306], [9.194, 4.827, 22.22], [10.09, 5.098, 18.433], [2.561, 3.132, 19.64], [7.514, 10.088, 19.652], [0.13, 1.326, 23.748], [1.146, 4.531, 19.596], [6.43, 1.404, 19.856], [5.384, 1.325, 23.753], [5.847, 6.815, 18.132], [8.757, 1.466, 16.389], [1.277, 10.075, 23.328], [0.13, 4.827, 23.75], [2.53, 6.58, 21.746], [3.663, 4.814, 20.134], [2.333, 6.325, 19.5], [8.928, 4.898, 20.158], [5.118, 1.378, 18.324], [10.307, 10.076, 21.937], [8.349, 6.248, 18.018], [2.328, 3.57, 15.518], [5.055, 10.076, 21.941], [6.531, 6.575, 23.321], [2.571, 1.33, 23.705], [5.384, 8.325, 23.753], [5.358, 7.313, 15.047], [9.194, 1.327, 22.22], [1.239, 1.584, 19.382], [2.529, 3.081, 21.745], [7.782, 6.58, 21.735], [6.54, 5.036, 17.134], [7.525, 3.895, 15.734], [2.572, 8.328, 23.702], [3.943, 8.326, 22.231], [9.358, 3.172, 18.292], [2.298, 10.343, 19.582], [5.384, 4.826, 23.753], [7.823, 8.328, 23.69], [0.476, 6.964, 18.942], [4.832, 8.523, 18.314], [10.002, 1.148, 18.0], [0.13, 8.325, 23.75], [5.055, 3.076, 21.941], [6.247, 8.441, 19.997], [6.531, 10.075, 23.322], [9.195, 8.326, 22.22], [3.579, 10.376, 18.07], [3.777, 1.432, 20.078], [8.868, 8.252, 20.001], [5.055, 6.575, 21.939], [3.942, 4.826, 22.232], [2.529, 10.082, 21.746], [2.652, 5.7, 17.681], [10.077, 3.345, 14.936], [7.248, 2.277, 16.31], [7.213, 6.597, 15.725], [8.847, 9.976, 18.196], [9.954, 8.476, 18.458], [8.88, 6.739, 16.34], [1.741, 8.877, 15.816], [3.313, 8.25, 19.762], [3.316, 4.526, 16.59], [6.548, 2.893, 17.864], [2.509, 1.962, 16.196], [6.091, 10.113, 18.075], [4.56, 9.906, 12.586], [4.868, 5.17, 16.101], [4.898, 0.184, 15.26], [6.558, 4.775, 19.352], [3.47, 2.813, 17.687], [8.957, 1.284, 20.058], [5.732, 9.26, 14.981]]}, "structure_after_r2SCAN": {"cell_angstrom": [10.5, 10.5, 29.0], "elements": "O O O O O O Si O Si Si Si O O O O O Si Si Si O O O O O O Si Si Si O O O Si O O O O Si O O O O Si O O O O Si Si O O Si Si O O Si O O O O O Si Si Si Si O O O Si O O O Si O O Hf O O Hf O Hf O O O Hf O Hf O O O O Hf O Hf Hf Hf Hf O O O O O O Hf O O O Hf O Hf O O O O Hf O O Hf Hf O O O Hf O O Hf O Hf O O O Hf Hf O O O Hf Hf O O O O Hf O O Ba Al O O Al Al Ba O Al O Al O O O Al O O O O", "tags": "1011100110110100010100100110001000010111100100001000111100111110010101012111221222212211122121112112112221111211222212122112211221112212211122211111111111111111111", "positions_angstrom": [[7.726, 2.614, 9.847], [5.072, 6.774, 6.544], [5.813, 5.877, 9.81], [10.222, 4.987, 15.939], [1.002, 8.149, 12.09], [7.881, 7.636, 6.207], [1.552, 8.604, 6.55], [5.897, 8.529, 10.811], [4.289, 5.377, 9.814], [4.148, 9.952, 6.382], [8.41, 0.14, 11.729], [3.61, 6.338, 10.952], [2.979, 3.093, 6.451], [3.546, 2.055, 12.337], [3.766, 5.393, 8.274], [9.77, 1.144, 8.639], [4.413, 2.364, 6.683], [6.089, 8.731, 12.502], [8.202, 1.289, 9.043], [4.111, 3.845, 10.346], [1.189, 4.68, 8.033], [5.832, 3.13, 6.375], [2.103, -0.083, 12.217], [2.469, 7.542, 7.414], [9.342, 5.638, 5.486], [0.796, 6.607, 11.636], [3.588, 0.494, 11.905], [9.357, 4.074, 5.933], [6.7, 7.83, 8.399], [0.802, 9.751, 7.413], [1.036, 6.553, 10.023], [0.252, 5.694, 8.894], [4.373, 0.968, 5.835], [9.897, 6.681, 7.894], [2.63, 5.498, 5.951], [8.012, 6.877, 10.468], [3.447, 0.871, 8.836], [7.988, 4.38, 11.752], [0.768, 9.804, 9.96], [5.955, 2.748, 11.879], [9.824, 6.133, 12.088], [7.42, 2.819, 6.655], [1.883, 1.278, 8.653], [4.198, 4.541, 12.829], [0.444, 3.66, 5.845], [4.423, 2.023, 8.271], [1.805, 4.212, 6.576], [0.62, 0.262, 8.652], [7.482, 9.627, 12.515], [3.784, 10.035, 7.975], [9.432, 7.019, 6.354], [6.34, 7.835, 6.821], [8.288, 1.718, 12.221], [9.655, 4.88, 9.791], [6.545, 7.332, 9.934], [1.748, 5.622, 12.488], [8.34, 2.939, 5.247], [7.462, 1.465, 7.588], [6.136, 7.109, 12.786], [3.84, 0.479, 10.328], [4.446, 3.299, 11.842], [8.777, 5.565, 10.986], [3.364, 5.902, 12.518], [3.541, 6.37, 6.999], [8.438, 3.956, 7.331], [8.013, 0.086, 10.129], [2.795, 9.296, 5.677], [7.478, 2.896, 11.419], [5.598, 9.187, 6.257], [9.958, 10.311, 12.106], [0.24, 7.899, 5.81], [0.831, 9.669, 11.556], [7.92, 2.704, 21.266], [5.901, 0.99, 15.518], [7.44, 6.293, 19.232], [1.103, 1.082, 16.168], [7.919, 9.705, 21.266], [4.081, 0.951, 21.763], [10.058, 7.734, 16.207], [1.416, 6.2, 22.858], [7.964, 0.953, 23.223], [10.448, 6.202, 21.464], [10.447, 2.701, 21.466], [7.894, 2.708, 19.156], [2.711, 4.45, 23.234], [1.416, 2.7, 22.858], [1.001, 9.252, 18.062], [3.634, 6.892, 13.73], [4.422, 7.87, 16.071], [7.963, 4.452, 23.221], [6.67, 2.699, 22.852], [3.397, 0.328, 14.887], [9.333, 4.451, 21.75], [10.242, 4.714, 17.967], [2.745, 2.736, 19.181], [7.697, 9.719, 19.182], [0.27, 0.95, 23.279], [1.339, 4.136, 19.025], [6.584, 1.038, 19.367], [5.524, 0.949, 23.284], [6.038, 6.454, 17.647], [8.931, 1.088, 15.915], [1.416, 9.699, 22.859], [0.269, 4.451, 23.28], [2.67, 6.204, 21.277], [3.811, 4.44, 19.67], [2.49, 5.959, 19.047], [9.073, 4.532, 19.687], [5.294, 0.971, 17.812], [10.446, 9.7, 21.467], [8.516, 5.865, 17.536], [2.493, 3.28, 15.105], [5.194, 9.7, 21.471], [6.67, 6.199, 22.852], [2.711, 0.953, 23.235], [5.523, 7.949, 23.284], [5.533, 6.882, 14.701], [9.334, 0.95, 21.751], [1.408, 1.208, 18.92], [2.668, 2.705, 21.275], [7.921, 6.204, 21.265], [6.761, 4.637, 16.654], [7.675, 3.495, 15.22], [2.711, 7.952, 23.232], [4.083, 7.95, 21.761], [9.501, 2.794, 17.835], [2.466, 9.969, 19.126], [5.523, 4.45, 23.283], [7.962, 7.952, 23.22], [0.633, 6.578, 18.488], [5.043, 8.167, 17.918], [10.159, 0.791, 17.533], [0.269, 7.949, 23.28], [5.194, 2.7, 21.471], [6.425, 8.063, 19.559], [6.67, 9.699, 22.853], [9.334, 7.95, 21.75], [3.763, 9.992, 17.645], [3.953, 1.06, 19.61], [9.029, 7.867, 19.516], [5.195, 6.199, 21.469], [4.081, 4.45, 21.762], [2.668, 9.706, 21.276], [2.932, 5.465, 17.212], [10.266, 2.945, 14.483], [7.407, 1.867, 15.777], [7.421, 6.221, 15.275], [9.036, 9.598, 17.732], [10.13, 8.097, 17.982], [9.087, 6.364, 15.866], [1.967, 8.569, 15.436], [3.474, 7.87, 19.319], [3.508, 4.206, 16.165], [6.717, 2.486, 17.342], [2.679, 1.662, 15.755], [6.296, 9.735, 17.616], [4.826, 10.182, 12.624], [5.06, 4.843, 15.625], [5.028, -0.111, 14.496], [6.72, 4.383, 18.84], [3.67, 2.485, 17.222], [9.11, 0.906, 19.588], [5.896, 8.897, 14.259]]}, "run_times": ["melt and quench of 2 cells with the learned potential PET-MAD, 64 runs (163 atoms): 2,420 to 5,878 s each on 4 vCPUs (AMD EPYC, Intel Xeon).", "r²SCAN relaxation, 127 runs (163 atoms): 106 to 1,000 s each on 16 vCPUs (AMD EPYC, Intel Xeon).", "HSE06 single point, 4 runs (163 atoms): 404 to 1,352 s each on 16 vCPUs (AMD EPYC, Intel Xeon)."]}